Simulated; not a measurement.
{"formula": "Li4GeS4", "space_group": "Pnma", "property": "an insulator's quasiparticle gap, as photoemission measures it", "method": {"name": "G₀W₀, starting from the crystal as relaxed in r²SCAN", "program": "dft", "settings": {"start": "r²SCAN"}, "as_run": ["G₀W₀ from r²SCAN, by the DFT code, on the structure that r²SCAN relaxed in the DFT code, with the screening's full dependence on frequency and without spin–orbit coupling or phonons."], "by_quantity": ["band gap, least direct gap: G₀W₀ from r²SCAN"], "in_general": "One step of many-body perturbation theory corrects a starting functional's band edges for screened exchange and correlation. Excitons, phonons and spin–orbit coupling, which usually lower absorption edges, are left out. Started from r²SCAN it averaged 0.1 eV above 24 simple solids' measured gaps, and started from HSE06 0.3, scattering by 0.2. From r²SCAN, shallow filled d levels left gaps too narrow, by 1.4 eV in CuCl and 0.5 in ZnO, probably partly because our basis is incomplete. The DFT code calculates the quasiparticle levels. Our own scripts extrapolate them in plane waves and k-points, interpolate the corrections onto the crystal's denser bands, and for heavy atoms may estimate spin–orbit coupling from its effect in r²SCAN."}, "notes": ["G₀W₀ from r²SCAN, by the DFT code, on the structure that r²SCAN relaxed in the DFT code, with the screening's full dependence on frequency and without spin–orbit coupling or phonons."], "caution": "Some of these results are doubtful; see the notes after them.", "values": {"band_gap_by_G₀W₀_from_r²SCAN_in_eV": 4.56, "least_direct_gap_by_G₀W₀_from_r²SCAN_in_eV": 4.63, "excess_of_the_least_direct_gap_over_the_band_gap_by_G₀W₀_from_r²SCAN_in_eV": 0.07}, "structure": {"cell": {"a": 14.056, "b": 7.744, "c": 6.172}, "sites": [["Li", "4a", 0, 0, 0], ["Li", "4c", 0.0874, 0.25, 0.3724], ["Li", "8d", 0.1778, 0.5012, 0.8135], ["Ge", "4c", 0.4112, 0.25, 0.851], ["S", "4c", 0.0621, 0.25, 0.7684], ["S", "4c", 0.414, 0.25, 0.2091], ["S", "8d", 0.1563, 0.5141, 0.2186]], "relaxed_in": "r²SCAN", "starting_structure": "a measured one from the Crystallography Open Database"}, "notes_on_the_results": {"notes": ["Band gap by G₀W₀: 4.56 eV, indirect, from Γ to a point near k = (0, 0, 0.33). The least direct gap is 4.63 eV, at Γ. Here k is in the reciprocal axes of the conventional cell.", "In r²SCAN, G₀W₀'s two edge states lie 2.97 eV apart. With bare exact exchange in place of r²SCAN's exchange and correlation they would lie 9.8 eV apart, so screening takes back 5.2 eV. The quasiparticles' weights Z are 0.78 at the top and 0.81 at the bottom.", "Convergence: 8 k-points, with the screening and the empty bands cut off at 100 eV, give an unconverged 4.50 eV. Extrapolating the mesh, from 4 and 8 points, changes that by 0.00 eV. Extrapolating the basis, by runs with harder PAW files and cutoffs of up to 260 eV on a coarser mesh, and by a remainder that is fitted to higher cutoffs in small cells, changes it by +0.06 eV. An edge lies between the mesh's points, where the correction is interpolated. The numerical error is about ±0.06 eV, mostly from the basis.", "Spin–orbit coupling changes r²SCAN's gap by under 0.02 eV."], "on_the_method": {"caveats": ["An edge lies between the mesh's points, where the correction is interpolated. The numerical error is about ±0.06 eV, mostly from the basis."], "uncertainty_of_the_calculation": {"band gap": "0.06 eV"}}}, "run_times": {"this_calculation": ["G₀W₀@r²SCAN quasiparticle energies with their ground state, 3 runs (36 atoms): from 23 s (4 k-points, 1,625 bands, 100 eV screening cutoff) to 2.2 min (2 k-points, 3,333 bands, 165 eV screening cutoff) on 16 vCPUs (AMD EPYC), summing to 3.3 min.", "G₀W₀@r²SCAN quasiparticle energies with their ground state, 2 runs (36 atoms, 2 k-points): 46 s (1,625 bands, 100 eV screening cutoff) and 2.0 min (1,741 bands, 105 eV screening cutoff) on 4 vCPUs (AMD EPYC).", "G₀W₀@r²SCAN quasiparticle energies with their ground state (36 atoms, 2 k-points, 6,495 bands, 260 eV screening cutoff): 5.8 min on 60 vCPUs (AMD EPYC).", "r²SCAN single point with band energies, 2 runs (36 atoms, 18 k-points): 12 s (bands at 2 k-points) and 12 s (bands at 1 k-point) on 4 vCPUs (AMD EPYC).", "r²SCAN+SOC single point with band energies (36 atoms, 18 k-points, with a search for the band edges over many further k-points): 31 s on 16 vCPUs (AMD EPYC).", "Together these used 7.1 vCPU-hours."]}}